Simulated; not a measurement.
{"formula": "RbNaPdF6", "space_group": "P312", "property": "orbital make-up of the electronic states", "method": {"name": "r²SCAN, with Löwdin's projections of the states", "program": "our DFT code", "known_error": "In our tests on 61 crystals, our DFT code and VASP agreed within 0.05 eV on a centre and 1 point on a share nine times in ten, but another choice of orbitals often changes a share by 10 to 60% of itself, and typically moves a centre by 0.1 eV, or by 0.3 for an early metal's d and 0.7 for a metal's p."}, "notes": ["Our DFT code projects the states on free atoms' orbitals, made orthogonal by Löwdin's method, and our own script averages over energy, so counts and shares are approximate.", "A shell's centre is the mean energy of the middle 80% of its filled states, over all its element's atoms, and its marks are the means around their 10% and 90% points. Its count includes its share of the bonds, so a formally empty shell has one too.", "What a shell has below the lowest energy that is counted, as in the 2s bands of N, O and F, is left out, so its count can be short.", "Energies are from the valence-band top, and states are counted down to −12 eV, or −17 for Rb 4p. A shell may have gaps between its marks, so its centre is a mean and needn't be a level. Weight in a distant band can pull a mark far out, and the centre too.", "The shares of the highest filled and the lowest empty state are means over any states that are degenerate with them. Those within 0.3 eV can differ, since a flatter band nearby can outweigh that state.", "The rest of the states lies in shells that aren't named, such as most elements' outer s, or in no orbital, as between the atoms. Most metals' empty p shells aren't projected on, so their neighbours' counts and shares take in part of that weight.", "These states are calculated without spin–orbit coupling, which would split Rb 4p.", "The remaining notes are on the crystal's structure and ground state.", "In our tests on compounds of Rh, Ir, Pd, Pt or Au with oxygen or a halogen, the gap in r²SCAN was typically 30 to 50% narrower than HSE06's, which may itself be too wide."], "structure": {"cell": {"a": 5.654, "c": 5.893}, "sites": [["Rb", "1a", 0, 0, 0], ["Na", "1d", "1/3", "2/3", 0.5], ["Pd", "1f", "2/3", "1/3", 0.5], ["F", "6l", 0.3923, 0.0496, 0.6851]], "relaxed_in": "r²SCAN", "starting_structure": "a calculated one from the Alexandria database"}, "values": {"filled_shells": {"Rb 4p": {"electrons_per_atom": 6.0, "centre_eV": -7.27, "lower_mark_eV": -7.3, "upper_mark_eV": -6.8}, "Pd 4d": {"electrons_per_atom": 7.5, "centre_eV": -3.11, "lower_mark_eV": -5.3, "upper_mark_eV": -0.1}, "F 2p": {"electrons_per_atom": 5.6, "centre_eV": -2.32, "lower_mark_eV": -4.6, "upper_mark_eV": -0.8}}, "shares_within_0.3_eV_of_the_valence_band_top_percent": {"F 2p": 52, "Pd 4d": 45, "the rest": 3}, "shares_within_0.3_eV_of_the_conduction_band_bottom_percent": {"Pd 4d": 50, "F 2p": 45, "the rest": 5}, "shares_of_the_highest_filled_state_percent": {"F 2p": 54, "Pd 4d": 44, "the rest": 2}, "shares_of_the_lowest_empty_state_percent": {"Pd 4d": 51, "F 2p": 44, "the rest": 5}}, "ground_state": {"method": "r²SCAN", "program": "our DFT code", "energy_above_hull_meV_per_atom": 24, "magnetic_order": "none"}, "notes_on_the_results": {"notes": ["The highest energy at which Rb 4p holds most of the states is −7.18 eV, and the next band begins 1.75 eV above that."]}, "run_times": {"this_property": ["Our DFT code, r²SCAN single point with density of states (9 atoms, 5×5×5 k-mesh, 1,440-point k-mesh for the density of states): 13 s on 16 vCPUs (Intel Xeon)."]}}